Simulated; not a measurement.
{"formula": "Cs3Cd2Br3Cl4", "space_group": "Immm", "property": "orbital make-up of the electronic states", "method": {"name": "r²SCAN+rVV10, with Löwdin's projections of the states", "program": "our DFT code", "known_error": "In our tests on 61 crystals, our DFT code and VASP agreed within 0.05 eV on a centre and 1 point on a share nine times in ten, but another choice of orbitals often changes a share by 10 to 60% of itself, and typically moves a centre by 0.1 eV, or by 0.3 for an early metal's d and 0.7 for a metal's p."}, "notes": ["Our DFT code projects the states on free atoms' orbitals, made orthogonal by Löwdin's method, and our own script averages over energy, so counts and shares are approximate.", "A shell's centre is the mean energy of the middle 80% of its filled states, over all its element's atoms, and its marks are the means around their 10% and 90% points. Its count includes its share of the bonds, so a formally empty shell has one too.", "In our tests against measurement (in arXiv:1505.05245 and arXiv:2007.11150), r²SCAN put the d states of Zn and Cd 1.6 to 3.2 eV too high.", "Energies are from the valence-band top, and states are counted down to −17 eV. A shell may have gaps between its marks, so its centre is a mean and needn't be a level. Weight in a distant band can pull a mark far out, and the centre too.", "The shares of the highest filled and the lowest empty state are means over any states that are degenerate with them. Those within 0.3 eV can differ, since a flatter band nearby can outweigh that state.", "The empty d shell of Cs isn't projected on, so the other atoms' shares take in part of that weight.", "These states are calculated without spin–orbit coupling, which would split Br 4p and Cs 5p.", "The remaining notes are on the crystal's structure and ground state.", "The gap of a halide in r²SCAN+rVV10 is typically 25 to 35% too narrow, by our tests."], "caution": "Some of these results are doubtful; see the notes after them.", "values": {"filled_shells": {"Cs 5p": {"electrons_per_atom": 6.0, "centre_eV": -6.4, "lower_mark_eV": -6.6, "upper_mark_eV": -6.2}, "Cd 4d": {"electrons_per_atom": 10.0, "centre_eV": -7.0, "lower_mark_eV": -7.3, "upper_mark_eV": -6.6}, "Br 4p": {"electrons_per_atom": 5.7, "centre_eV": -1.06, "lower_mark_eV": -3.1, "upper_mark_eV": -0.2}, "Cl 3p": {"electrons_per_atom": 5.7, "centre_eV": -1.37, "lower_mark_eV": -3.0, "upper_mark_eV": -0.6}}, "shares_within_0.3_eV_of_the_valence_band_top_percent": {"Br 4p": 75, "Cl 3p": 21, "Cd 4d": 3, "the rest": 1}, "shares_within_0.3_eV_of_the_conduction_band_bottom_percent": {"Cl 3p": 12, "Br 4p": 2, "the rest": 87}, "shares_of_the_highest_filled_state_percent": {"Br 4p": 75, "Cl 3p": 16, "Cd 4d": 8, "the rest": 1}, "shares_of_the_lowest_empty_state_percent": {"Cl 3p": 11, "the rest": 89}}, "structure": {"cell": {"a": 5.252, "b": 5.459, "c": 27.812}, "sites": [["Cs", "2a", 0, 0, 0], ["Cs", "4i", 0, 0, 0.1835], ["Cd", "4i", 0, 0, 0.3991], ["Br", "2c", 0.5, 0.5, 0], ["Br", "4j", 0.5, 0, 0.0947], ["Cl", "4i", 0, 0, 0.3066], ["Cl", "4j", 0.5, 0, 0.4024]], "relaxed_in": "r²SCAN+rVV10", "starting_structure": "a calculated one from the Alexandria database"}, "ground_state": {"method": "r²SCAN+rVV10", "program": "our DFT code", "energy_above_hull_meV_per_atom": 24, "magnetic_order": "none"}, "notes_on_the_results": {"notes": ["The highest energy at which Cs 5p holds most of the states is −6.13 eV, and the next band begins 1.45 eV above that.", "The rest of the states lies in shells that aren't named, such as most elements' outer s, or in no orbital, as between the atoms. At the conduction-band bottom it is so large that the named shells are a poor description. Most metals' empty p shells aren't projected on, so their neighbours' counts and shares take in part of that weight."]}, "run_times": {"this_property": ["Our DFT code, r²SCAN+rVV10 single point with density of states (12 atoms, 5×5×5 k-mesh, 11×11×11 k-mesh for the density of states): 65 s on 16 vCPUs (Intel Xeon)."]}}